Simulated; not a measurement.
{"step": "MoOCl2* → MoOCl* + Cl*", "face": "Mo(111)", "about": "Part of a network of reactions for the thermal atomic layer deposition of Mo on itself. The slab was cut from the crystal at rev-vdW-DF2's lattice (a = 3.149 Å), and is 9.7 Å thick, with its lowest 50% of atoms held. In rev-vdW-DF2 its surface energy is 8% above that of the lowest face that was tried, (110). In rev-vdW-DF2's tests of this slab with Cl, CO and an adatom, a finer k-mesh than the energies' moved an energy of adsorption by up to 0.03 eV (1.5%), a wider cell (where the site was the same) by 0.010 eV (0.6%), and more held layers by 0.06 eV (3.7%), where the percentages are of those energies' mean size.", "method": "Plane-wave PAW DFT in our DFT code. rev-vdW-DF2 made the structures and vibrations, from starts that learned potentials proposed, and r²SCAN+rVV10, optB88-vdW and RPBE are single points on those structures. optB88-vdW is close kin to rev-vdW-DF2, so their agreement shows little, and RPBE has no dispersion, so it binds large fragments too weakly. A star marks what is adsorbed. Each fragment is alone in its cell on a clean face, where a film that grows is crowded and rough. Energies are electronic, with no zero-point energy unless they say so. The slab is Mo84, with its lowest 42 atoms held, in a cell of 1.20 nm² by 25 Å, with a dipole correction. Its k-mesh is 2×2 shifted for structures and 3×3 shifted for energies, which are extrapolated from a Gaussian smearing of 0.2 eV. Each energy had a search for lower electronic states. rev-vdW-DF2's also tested for a magnet, and the other methods have spin only where it found one. Wavenumbers are with the slab held still, so by the reduced mass the stretch of a bond to one of its atoms is too low, by up to about half where that atom is much the lighter. Reactants and products are each at their lowest found, and apart, from runs that aren't among those timed here. Atoms count as bonded within 1.22 times the sum of their covalent radii plus 0.1 Å, and hollows of different stacking aren't told apart.", "search": "The learned potential PET-MAD began 18 scans and 40 guesses with the bonds half made, and refined the lowest, which it also tried at 24 other places. Another learned potential climbed from 32 copies of the lowest tops. DFT tried 4 of the lowest paths, and a lower one may exist. Moves between sites and conformers are taken to be faster than the step. One calculator jumped between all these structures, which is the likely cause of any warning on its trajectory's energy.", "known_errors": ["Against 15 barriers of small molecules on Ru, Rh, Ir and NiAl, derived from measurements (three are those of functionals that match molecular beams, one of them RPBE), the mean absolute error was 0.41 eV (46% of the mean size) in rev-vdW-DF2, 0.50 (55%) in r²SCAN+rVV10, 0.35 (39%) in optB88-vdW and 0.16 (18%) in RPBE. On average rev-vdW-DF2 put the 7 from the gas 0.56 eV (77%) too low, the 5 splittings on the surface 0.29 eV (31%) too low and the 3 recombinations 0.28 eV (22%) too high. In rev-vdW-DF2, 29 differences between them of over 0.2 eV (0.87 on average) were 58% off, and 86% had the right sign. So rev-vdW-DF2 missed our pass mark (0.2 eV and 25%, with differences under 50% off and 85% right in sign). RPBE met it. Trends between faces are barely tested. No measured case had a halogen, a precursor or a large ligand, or was on Mo or a silicide.", "In all 26 whole reactions that were checked against tabulated enthalpies (of metal halides, carbonyls and RuO₄), all four methods put the way from the gaseous precursor to the film too far uphill, by a mean 1.6 to 1.9 eV a molecule (47% to 57% of the mean size). Their spread doesn't show this error, and how it's shared among the steps is unknown.", "A random 162 steps were searched again on PET-MAD alone, about three times as hard and from another seed. In rev-vdW-DF2 its top was over 0.1 eV lower (about 14% of a typical barrier) in 24, and that much higher in 11. Only 10 of the lower ones were converged saddles that lead to the products, and those were at most 0.5 eV lower.", "As a test of the program alone, VASP made r²SCAN+rVV10 single points on the same structures for 1099 steps of smaller fragments without spin. Its barriers differed from our DFT code's by a mean 0.004 eV (0.6% of their mean size), and by at most 0.03."], "outcome": "The top is a saddle that was converged on DFT's forces, with a negative curvature along its mode. DFT relaxations from its two sides gave the structures before and after it. Those could stop at 0.05 eV/Å, so either may be a shelf and no true minimum.", "top_above_the_reactants_eV": {"rev-vdW-DF2": 0.28, "r²SCAN+rVV10": 0.32, "optB88-vdW": 0.28, "RPBE": 0.25, "range": "0.07 eV, 25% of their mean size (0.04 eV without RPBE)"}, "reaction_energy_eV": {"rev-vdW-DF2": -0.14, "r²SCAN+rVV10": -0.17, "optB88-vdW": -0.15, "RPBE": -0.1, "range": "0.07 eV, 50% of their mean size (0.03 eV without RPBE)", "signs": "agree"}, "rates": {"about": "By transition-state theory, at kT/h over the highest in free energy of the top and the two sides, with no tunnelling, diffusion or count of equivalent paths. Where two fragments meet, a constant is per site, and is to be multiplied by both coverages. The adsorbate's atoms vibrate harmonically on a rigid slab, with imaginary modes and those under 50 cm⁻¹ raised to that, which understates the entropy of what is loosely bound.", "°C": [200, 300, 400], "forward": {"rev-vdW-DF2_zero_point_change_to_the_top_eV": -0.02, "rev-vdW-DF2_prefactor_over_the_top_at_300_°C_per_s": "4.1e+12", "log10_rate_constant_per_s": {"rev-vdW-DF2": [9.8, 10.3, 10.7], "r²SCAN+rVV10": [9.3, 9.9, 10.4], "optB88-vdW": [9.8, 10.3, 10.7], "RPBE": [10.1, 10.6, 10.9], "range": [0.8, 0.7, 0.5], "range_without_RPBE": [0.5, 0.4, 0.3]}}, "backward": {"rev-vdW-DF2_zero_point_change_to_the_top_eV": 0.0, "rev-vdW-DF2_prefactor_over_the_top_at_300_°C_per_s": "1.3e+12", "log10_rate_constant_per_s": {"rev-vdW-DF2": [7.7, 8.5, 9.0], "r²SCAN+rVV10": [6.9, 7.8, 8.5], "optB88-vdW": [7.5, 8.3, 8.9], "RPBE": [8.4, 9.0, 9.5], "range": [1.5, 1.2, 1.0], "range_without_RPBE": [0.8, 0.7, 0.5]}}}, "in_rev-vdW-DF2": {"apart": {"MoOCl2*": "Mo to 7 Mo; Cl to 1 Mo (×2); O to 2 Mo", "MoOCl*": "Mo to 7 Mo; Cl to 1 Mo; O to 2 Mo", "Cl*": "Cl to 3 Mo"}, "along_the_path": {"before": {"eV_against_the_top_on_the_structures_mesh": -0.05, "parting_Mo1–Cl3_Å": 2.55, "bonded": "Mo to 7 Mo; Cl to 1 Mo; Cl to 2 Mo; O to 1 Mo"}, "top": {"eV_against_the_top_on_the_structures_mesh": 0.0, "parting_Mo1–Cl3_Å": 2.92, "bonded": "Mo to 7 Mo; Cl to 1 Mo; Cl to 2 Mo; O to 1 Mo"}, "after": {"eV_against_the_top_on_the_structures_mesh": -0.11, "parting_Mo1–Cl3_Å": 3.54, "bonded": "Mo to 7 Mo; Cl to 1 Mo; Cl to 3 Mo; O to 1 Mo"}}, "at_the_top": {"bonds_to_the_slab_Å": {"Mo1–Mo(s)": [2.54, 2.69, 2.71, 2.76, 3.08, 3.1, 3.11], "Cl2–Mo(s)": [2.4], "Cl3–Mo(s)": [2.53, 2.56], "O4–Mo(s)": [1.9]}, "own_bonds_Å": {"Mo1–Cl2": 2.57, "Mo1–Cl3": 2.92, "Mo1–O4": 1.95}, "bader_charge_e": -1.45, "bader_charges_e": {"Mo1": 0.7, "Cl2": -0.56, "Cl3": -0.61, "O4": -0.98}, "work_function_eV": {"clean": 4.27, "with_it": 4.76}, "d_band_centre_of_the_bonded_atoms_when_clean_eV": -0.17, "largest_move_of_a_slab_atom_Å": 0.19, "wavenumbers_cm-1": "72i 82 105 119 144 160 169 182 229 276 391 620", "structure_Å": "Mo1 0.00 0.00 1.00; Cl2 -1.51 -1.45 2.49; Cl3 1.68 -2.29 1.71; O4 -0.58 1.63 1.90; Mo(s) -0.01 0.00 -1.53; Mo(s) -2.51 0.49 -0.70; Mo(s) 0.83 -2.47 -0.66; Mo(s) 1.72 1.96 -0.69; Mo(s) -0.84 2.42 0.19; Mo(s) 2.51 -0.47 0.10; Mo(s) -1.75 -1.96 0.16"}}, "run_times": ["a search for a fragment's poses with the learned potential PET-MAD (88 atoms): 600 s on 16 vCPUs (Intel Xeon).", "a search for a step's saddles with the learned potential PET-MAD (88 atoms): 456 s on 16 vCPUs (Intel Xeon).", "rev-vdW-DF2 search for a saddle and its ends in our DFT code, with the learned potential PET-MAD choosing the steps, 2 runs (88 atoms): 943 to 1,859 s each on 16 vCPUs (AMD EPYC, Intel Xeon).", "rev-vdW-DF2 relaxation of a slab in our DFT code (84 atoms): 71 s on 16 vCPUs (Intel Xeon).", "rev-vdW-DF2 single point on a slab in our DFT code, with a search for lower electronic states, 3 runs (84 to 88 atoms): 55 to 929 s each on 16 vCPUs (AMD EPYC, Intel Xeon).", "r²SCAN+rVV10 single point on a slab in our DFT code, with a search for lower electronic states, 2 runs (84 to 88 atoms): 183 to 255 s each on 16 vCPUs (AMD EPYC).", "optB88-vdW single point on a slab in our DFT code, with a search for lower electronic states, 2 runs (84 to 88 atoms): 81 to 82 s each on 16 vCPUs (AMD EPYC, Intel Xeon).", "RPBE single point on a slab in our DFT code, with a search for lower electronic states, 2 runs (84 to 88 atoms): 89 to 168 s each on 16 vCPUs (Intel Xeon).", "searches for saddles and their ends with a learned potential, and not DFT (88 atoms): 16 s on one shared H100.", "rev-vdW-DF2 force constants of an adsorbate by finite differences in our DFT code (88 atoms): 489 s on 16 vCPUs (AMD EPYC)."]}